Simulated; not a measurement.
{"formula": "CdBeSe2", "space_group": "Pna2_1", "property": "spontaneous polarisation and its reversal", "method": {"name": "r²SCAN, by the Berry phase along a path from a relaxed non-polar structure, at 0 K", "program": "The DFT code, with our own scripts for that structure, the path, the branch and the barrier", "known_error": "In our tests on 22 ferroelectric phases, the polarisation at 0 K was typically 28% from the one measured at finite temperature and usually too high, by half or more in all five with barriers under 5 meV per atom. At worst it was 6.6 times the measured one in SrBi₂Ta₂O₉ and 3.5 times in Sn₂P₂S₆, or 1.9 and 2.3 times other published values, which we took up only after seeing those misses. No measurement tests the barrier or the field."}, "notes": ["The polarisation is the change from the reference, a non-polar structure halfway to the reversed crystal, on the one branch that the Berry phase follows over 7 points of a path from there to the crystal, which are interpolated and not relaxed. It is the charge that this route carries, and one that moves other atoms, or turns whole molecules, can give another size or the opposite sign.", "The reference was relaxed with its symmetry held, and is given with its own axes, origin and order of sites.", "The shifts of the crystal's sites run from the reference to the crystal, and are measured from the mean of the Se atoms.", "The reference is the top of the path. Another route could be easier.", "The ideal field comes from the path's steepest slope of the energy against the polarisation, with the whole crystal turning over at once. Real crystals switch at far lower fields, by moving the walls between domains, if they don't break down first.", "Of six far references that were found, DFT was given only the two that a learned potential, PET-OMat, chose after relaxing each itself. No value here is the potential's.", "Beside a near reference, a far one is taken for the top of the polar well only where a firm path with a low barrier leads to it.", "The remaining notes are on the crystal's structure and ground state.", "The gap in r²SCAN is typically 20 to 30% too narrow, by our tests."], "caution": "Some of these results are doubtful; see the notes after them.", "structure": {"cell": {"a": 6.785, "b": 8.032, "c": 6.525}, "sites": [["Cd", "4a", 0.0887, 0.1227, 0], ["Be", "4a", 0.0719, 0.6258, 0.0014], ["Se", "4a", 0.0534, 0.5982, 0.6575], ["Se", "4a", 0.109, 0.1518, 0.5961]], "relaxed_in": "r²SCAN", "starting_structure": "a calculated one from the Alexandria database"}, "values": {"spontaneous_polarisation_μC_per_cm2": 58.6, "switching_barrier_upper_bound_meV_per_atom": 206, "polar_well_depth_upper_bound_meV_per_atom": 206, "ideal_switching_field_upper_bound_MV_per_cm": 37.3, "its_components_along_the_axes_μC_per_cm2": {"c": -58.6}, "quanta_between_branches_μC_per_cm2": {"c": 29.4}, "shifts_along_the_polarisation_Å": {"Cd": 0.83, "Be": 0.82, "Se1": -0.2, "Se2": 0.2}, "reference_band_gap_eV": 1.78, "reference_energy_above_the_crystal_meV_per_atom": 206, "reference_structure": {"space_group": "Pnma", "cell": {"a": 6.95, "b": 6.713, "c": 8.258}, "sites": [["Cd", "4c", 0.0853, 0.25, 0.1135], ["Be", "4c", 0.0777, 0.25, 0.6345], ["Se", "4c", 0.3913, 0.25, 0.6537], ["Se", "4c", 0.45, 0.25, 0.0986]]}}, "ground_state": {"method": "r²SCAN", "program": "dft", "energy_above_hull_meV_per_atom": 26, "magnetic_order": "none"}, "notes_on_the_results": {"notes": ["The path has a gap at every point that was calculated.", "The search went on to far references, which take a large shear, or a shift of over 1.2 Å for some atom or 0.56 Å as a root mean square. Their paths' values are printed only for comparison, since a real crystal may well not switch by so long a route.", "A far one, in space group C222_1, lies 126 meV per atom above the crystal. Its unrelaxed path's barrier is 258 meV per atom, and it carries 29.6 μC/cm².", "A far one, in space group I4_1/amd, lies 397 meV per atom above the crystal. It gives no firm polarisation, since it has no gap, or one under 0.15 eV, in r²SCAN (whose gaps are usually too narrow). Followed across the little gap that is left, its path gives a polarisation of 58.6 μC/cm² along −c and a barrier of 398 meV per atom, which are too unsure to be given as values."]}, "run_times": {"this_property": ["r²SCAN relaxation, 7 runs (16 atoms): from 10 s (144 k-points, 2 steps) to 36 s (36 k-points, 16 steps) on 16 vCPUs (AMD EPYC), summing to 2.0 min.", "r²SCAN relaxation (16 atoms, 32 k-points, 2 steps): 21 s on 4 vCPUs (AMD EPYC).", "r²SCAN single point with band energies, 3 runs: from 13 s (8 atoms, 300 k-points, bands at 255 k-points) to 18 s (16 atoms, 32 k-points, bands at 55 k-points) on 16 vCPUs (AMD EPYC), summing to 47 s.", "r²SCAN single point with band energies, 4 runs: from 12 s (8 atoms, 300 k-points, bands at 55 k-points) to 23 s (16 atoms, 36 k-points, bands at 25 k-points) on 4 vCPUs (AMD EPYC), summing to 61 s.", "r²SCAN single point with Berry-phase polarisation, 28 runs (16 atoms): from 62 s to 2.2 min (both of those: 100 k-points) on 4 vCPUs (AMD EPYC), summing to 48 min.", "The learned potential PET-OMat, screening of polarisation-switching paths (16 atoms, 6 paths): 26 s on 4 vCPUs (Intel Xeon).", "r²SCAN single point, 3 runs: from 10 s (8 atoms, 245 k-points) to 37 s (16 atoms, 120 k-points) on 4 vCPUs (AMD EPYC), summing to 60 s.", "Together these used 4.1 vCPU-hours."]}}